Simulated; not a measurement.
{"formula": "CaTe2O5", "space_group": "P2_1/c", "property": "permittivity and refractive index", "units": {}, "notes": ["The starting structure is a measured one from the Crystallography Open Database, with 32 atoms in the primitive cell.", "A method without structure_from relaxed the crystal itself. Its time sums all of its runs on this crystal, with any search of magnetic orders. A method with structure_from starts from that ground state, whose runs its time leaves out, and so does one with relaxed_again_from, which then relaxes the crystal by its own method. Runs on elements and free atoms, which many crystals share, are mostly left out too. Machines differ, so like runs' times can differ severalfold. K-points are counted before symmetry."], "notes_on_several_methods": [{"methods": ["B3LYP", "HSE06", "HSE06+D3", "HSEsol", "PBE0", "r²SCAN0", "r²SCANh"], "note": "The force constants come from a coarser k-mesh than usual, and are corrected by the change that r²SCAN shows between the two."}, {"methods": ["B3LYP", "HSE06", "HSE06+D3", "HSEsol", "PBE0", "r²SCAN0", "r²SCANh"], "note": "Those differ slightly, which adds to the error of any difference between the runs, and can by itself fail a check."}], "caution": "Some of these results are doubtful; see the notes after them.", "calculated": {"the local density approximation": [{"method": "LDA", "program": "our DFT code", "structure_from": "LDA", "calculation": "the dielectric response", "qualified_as": {"refractive index": "of the electrons alone, at long wavelengths", "birefringence": "of the electrons alone, at long wavelengths; in size"}, "caution": "Some of these results are doubtful; see the notes after them.", "values": {"static permittivity": 13.3, "electronic permittivity": 4.12, "refractive index": 2.03, "birefringence": 0.167}, "details": {"static permittivity": "a mean over directions, with 14.7 along a, 10.9 across it in the plane of a and b, and 14.2 normal to that of the calculated P2_1/c cell", "electronic permittivity": "a mean over directions, with 4.14 along a, 3.85 across it in the plane of a and b, and 4.36 normal to that of the calculated P2_1/c cell", "refractive index": "a mean over directions, with 2.04 along a, 1.96 across it in the plane of a and b, and 2.09 normal to that of the calculated P2_1/c cell"}, "vCPU_hours": 0.44, "longest_run": "Our DFT code, LDA DFPT Γ-point phonons, permittivity and Born charges with their ground state (32 atoms, 24 k-points, further k-points of its own for the field's response): 98 s on 16 vCPUs (AMD EPYC)", "notes_on_the_results": {"notes": ["The k-mesh may be coarse for the vibrations. It wasn't refined further, since a small error in their forces would change the static permittivity by under 4%."]}}], "GGAs": [{"method": "BLYP", "program": "our DFT code", "structure_from": "BLYP", "calculation": "the dielectric response", "qualified_as": {"refractive index": "of the electrons alone, at long wavelengths", "birefringence": "of the electrons alone, at long wavelengths; in size"}, "values": {"static permittivity": 12.4, "electronic permittivity": 3.43, "refractive index": 1.85, "birefringence": 0.198}, "details": {"static permittivity": "a mean over directions, with 15.9 along a, 10.1 across it in the plane of a and b, and 11.2 normal to that of the calculated P2_1/c cell", "electronic permittivity": "a mean over directions, with 3.63 along a, 3.14 across it in the plane of a and b, and 3.54 normal to that of the calculated P2_1/c cell", "refractive index": "a mean over directions, with 1.9 along a, 1.77 across it in the plane of a and b, and 1.88 normal to that of the calculated P2_1/c cell"}, "vCPU_hours": 0.42, "longest_run": "Our DFT code, BLYP DFPT Γ-point phonons, permittivity and Born charges with their ground state (32 atoms, 16 k-points, 16-point k-mesh for the density and further k-points of its own for the field's response): 94 s on 16 vCPUs (Intel Xeon)"}, {"method": "PBE", "program": "our DFT code", "structure_from": "PBE", "calculation": "the dielectric response", "qualified_as": {"refractive index": "of the electrons alone, at long wavelengths", "birefringence": "of the electrons alone, at long wavelengths; in size"}, "values": {"static permittivity": 13.5, "electronic permittivity": 3.66, "refractive index": 1.91, "birefringence": 0.197}, "details": {"static permittivity": "a mean over directions, with 17.1 along a, 10.2 across it in the plane of a and b, and 13.1 normal to that of the calculated P2_1/c cell", "electronic permittivity": "a mean over directions, with 3.8 along a, 3.36 across it in the plane of a and b, and 3.82 normal to that of the calculated P2_1/c cell", "refractive index": "a mean over directions, with 1.95 along a, 1.83 across it in the plane of a and b, and 1.95 normal to that of the calculated P2_1/c cell"}, "vCPU_hours": 5.2, "longest_run": "Our DFT code, PBE DFPT Γ-point phonons, permittivity and Born charges with their ground state (32 atoms, 16 k-points, 96-point k-mesh for the field's response in a reduced basis): 20 min on 16 vCPUs (AMD EPYC)"}, {"method": "PBEsol", "program": "our DFT code", "structure_from": "PBEsol", "calculation": "the dielectric response", "qualified_as": {"refractive index": "of the electrons alone, at long wavelengths", "birefringence": "of the electrons alone, at long wavelengths; in size"}, "caution": "Some of these results are doubtful; see the notes after them.", "values": {"static permittivity": 13.2, "electronic permittivity": 3.92, "refractive index": 1.98, "birefringence": 0.182}, "details": {"static permittivity": "a mean over directions, with 15.6 along a, 10.2 across it in the plane of a and b, and 13.8 normal to that of the calculated P2_1/c cell", "electronic permittivity": "a mean over directions, with 4 along a, 3.63 across it in the plane of a and b, and 4.12 normal to that of the calculated P2_1/c cell", "refractive index": "a mean over directions, with 2 along a, 1.91 across it in the plane of a and b, and 2.03 normal to that of the calculated P2_1/c cell"}, "vCPU_hours": 0.42, "longest_run": "Our DFT code, PBEsol DFPT Γ-point phonons, permittivity and Born charges with their ground state (32 atoms, 24 k-points, further k-points of its own for the field's response): 94 s on 16 vCPUs (AMD EPYC)", "notes_on_the_results": {"notes": ["The k-mesh may be coarse for the vibrations. It wasn't refined further, since a small error in their forces would change the static permittivity by under 4%."]}}, {"method": "revPBE", "program": "our DFT code", "structure_from": "revPBE", "calculation": "the dielectric response", "qualified_as": {"refractive index": "of the electrons alone, at long wavelengths", "birefringence": "of the electrons alone, at long wavelengths; in size"}, "values": {"static permittivity": 12.5, "electronic permittivity": 3.4, "refractive index": 1.84, "birefringence": 0.197}, "details": {"static permittivity": "a mean over directions, with 15.7 along a, 10.3 across it in the plane of a and b, and 11.4 normal to that of the calculated P2_1/c cell", "electronic permittivity": "a mean over directions, with 3.59 along a, 3.11 across it in the plane of a and b, and 3.51 normal to that of the calculated P2_1/c cell", "refractive index": "a mean over directions, with 1.9 along a, 1.76 across it in the plane of a and b, and 1.87 normal to that of the calculated P2_1/c cell"}, "vCPU_hours": 0.34, "longest_run": "Our DFT code, revPBE DFPT Γ-point phonons, permittivity and Born charges with their ground state (32 atoms, 16 k-points, 16-point k-mesh for the density and further k-points of its own for the field's response): 76 s on 16 vCPUs (AMD EPYC)"}, {"method": "RPBE", "program": "our DFT code", "structure_from": "RPBE", "calculation": "the dielectric response", "qualified_as": {"refractive index": "of the electrons alone, at long wavelengths", "birefringence": "of the electrons alone, at long wavelengths; in size"}, "values": {"static permittivity": 12.2, "electronic permittivity": 3.35, "refractive index": 1.83, "birefringence": 0.197}, "details": {"static permittivity": "a mean over directions, with 15.5 along a, 10.1 across it in the plane of a and b, and 10.9 normal to that of the calculated P2_1/c cell", "electronic permittivity": "a mean over directions, with 3.55 along a, 3.06 across it in the plane of a and b, and 3.44 normal to that of the calculated P2_1/c cell", "refractive index": "a mean over directions, with 1.89 along a, 1.75 across it in the plane of a and b, and 1.86 normal to that of the calculated P2_1/c cell"}, "vCPU_hours": 0.29, "longest_run": "Our DFT code, RPBE DFPT Γ-point phonons, permittivity and Born charges with their ground state (32 atoms, 16 k-points, 16-point k-mesh for the density and further k-points of its own for the field's response): 66 s on 16 vCPUs (AMD EPYC)"}], "GGAs with dispersion forces": [{"method": "PBE+D3", "program": "our DFT code", "structure_from": "PBE+D3", "calculation": "the dielectric response", "qualified_as": {"refractive index": "of the electrons alone, at long wavelengths", "birefringence": "of the electrons alone, at long wavelengths; in size"}, "values": {"static permittivity": 13.7, "electronic permittivity": 3.93, "refractive index": 1.98, "birefringence": 0.187}, "details": {"static permittivity": "a mean over directions, with 16.1 along a, 10.7 across it in the plane of a and b, and 14.2 normal to that of the calculated P2_1/c cell", "electronic permittivity": "a mean over directions, with 4.01 along a, 3.64 across it in the plane of a and b, and 4.14 normal to that of the calculated P2_1/c cell", "refractive index": "a mean over directions, with 2 along a, 1.91 across it in the plane of a and b, and 2.03 normal to that of the calculated P2_1/c cell"}, "vCPU_hours": 3.2, "longest_run": "Our DFT code, PBE+D3 DFPT Γ-point phonons, permittivity and Born charges with their ground state (32 atoms, 16 k-points, 96-point k-mesh for the field's response in a reduced basis): 12 min on 16 vCPUs (AMD EPYC)"}, {"method": "revPBE+D3", "program": "our DFT code", "structure_from": "revPBE+D3", "calculation": "the dielectric response", "qualified_as": {"refractive index": "of the electrons alone, at long wavelengths", "birefringence": "of the electrons alone, at long wavelengths; in size"}, "caution": "Some of these results are doubtful; see the notes after them.", "values": {"static permittivity": 14.0, "electronic permittivity": 3.95, "refractive index": 1.99, "birefringence": 0.188}, "details": {"static permittivity": "a mean over directions, with 16.2 along a, 11.3 across it in the plane of a and b, and 14.6 normal to that of the calculated P2_1/c cell", "electronic permittivity": "a mean over directions, with 4.02 along a, 3.66 across it in the plane of a and b, and 4.18 normal to that of the calculated P2_1/c cell", "refractive index": "a mean over directions, with 2.01 along a, 1.91 across it in the plane of a and b, and 2.04 normal to that of the calculated P2_1/c cell"}, "vCPU_hours": 0.57, "longest_run": "Our DFT code, revPBE+D3 DFPT Γ-point phonons, permittivity and Born charges with their ground state (32 atoms, 24 k-points, further k-points of its own for the field's response): 2.1 min on 16 vCPUs (Intel Xeon)", "notes_on_the_results": {"notes": ["The k-mesh may be coarse for the vibrations. It wasn't refined further, since a small error in their forces would change the static permittivity by under 4%."]}}], "meta-GGAs": [{"method": "r²SCAN", "program": "our DFT code", "structure_from": "r²SCAN", "calculation": "the dielectric response", "qualified_as": {"refractive index": "of the electrons alone, at long wavelengths", "birefringence": "of the electrons alone, at long wavelengths; in size"}, "values": {"static permittivity": 12.6, "electronic permittivity": 3.55, "refractive index": 1.88, "birefringence": 0.167}, "details": {"static permittivity": "a mean over directions, with 15.2 along a, 9.83 across it in the plane of a and b, and 12.7 normal to that of the calculated P2_1/c cell", "electronic permittivity": "a mean over directions, with 3.63 along a, 3.29 across it in the plane of a and b, and 3.71 normal to that of the calculated P2_1/c cell", "refractive index": "a mean over directions, with 1.91 along a, 1.81 across it in the plane of a and b, and 1.93 normal to that of the calculated P2_1/c cell"}, "vCPU_hours": 0.63, "longest_run": "Our DFT code, r²SCAN DFPT Γ-point phonons, permittivity and Born charges with their ground state (32 atoms, 16 k-points, 16-point k-mesh for the density and further k-points of its own for the field's response): 2.4 min on 16 vCPUs (Intel Xeon)"}, {"method": "r²SCAN", "program": "VASP 6.6.1", "structure_from": "r²SCAN", "calculation": "the dielectric response", "qualified_as": {"refractive index": "of the electrons alone, at long wavelengths", "birefringence": "of the electrons alone, at long wavelengths; in size"}, "notes": ["VASP calculated the response to a field from finite fields, and the vibrations at Γ from displacements in r²SCAN, for the crystal as our DFT code relaxed it."], "values": {"static permittivity": 12.8, "electronic permittivity": 3.54, "refractive index": 1.88, "birefringence": 0.169}, "details": {"static permittivity": "a mean over directions, with 15.5 along a, 9.89 across it in the plane of a and b, and 12.9 normal to that of the calculated P2_1/c cell", "electronic permittivity": "a mean over directions, with 3.63 along a, 3.28 across it in the plane of a and b, and 3.7 normal to that of the calculated P2_1/c cell", "refractive index": "a mean over directions, with 1.9 along a, 1.81 across it in the plane of a and b, and 1.92 normal to that of the calculated P2_1/c cell"}}, {"method": "r²SCAN", "program": "our DFT code", "structure_from": "r²SCAN+rVV10", "calculation": "the dielectric response", "qualified_as": {"refractive index": "of the electrons alone, at long wavelengths", "birefringence": "of the electrons alone, at long wavelengths; in size"}, "values": {"electronic permittivity": 3.66, "refractive index": 1.91, "birefringence": 0.163}, "details": {"electronic permittivity": "a mean over directions, with 3.72 along a, 3.41 across it in the plane of a and b, and 3.84 normal to that of the calculated P2_1/c cell", "refractive index": "a mean over directions, with 1.93 along a, 1.85 across it in the plane of a and b, and 1.96 normal to that of the calculated P2_1/c cell"}, "vCPU_hours": 1.7, "longest_run": "Our DFT code, r²SCAN+rVV10 finite-difference Γ-point phonons with their ground state (32 atoms, 24 k-points): 5.5 min on 16 vCPUs (AMD EPYC)", "time_is_shared_with": ["r²SCAN+rVV10"]}, {"method": "r²SCAN", "program": "our DFT code", "structure_from": "r²SCAN+D4", "calculation": "the dielectric response", "qualified_as": {"refractive index": "of the electrons alone, at long wavelengths", "birefringence": "of the electrons alone, at long wavelengths; in size"}, "values": {"electronic permittivity": 3.62, "refractive index": 1.9, "birefringence": 0.164}, "details": {"electronic permittivity": "a mean over directions, with 3.69 along a, 3.37 across it in the plane of a and b, and 3.79 normal to that of the calculated P2_1/c cell", "refractive index": "a mean over directions, with 1.92 along a, 1.84 across it in the plane of a and b, and 1.95 normal to that of the calculated P2_1/c cell"}, "vCPU_hours": 2.5, "longest_run": "Our DFT code, r²SCAN+D4 finite-difference Γ-point phonons with their ground state (32 atoms, 24 k-points): 8.9 min on 16 vCPUs (Intel Xeon)", "time_is_shared_with": ["r²SCAN+D4"]}, {"method": "r²SCAN+D3", "program": "our DFT code", "structure_from": "r²SCAN+D3", "calculation": "the dielectric response", "qualified_as": {"refractive index": "of the electrons alone, at long wavelengths", "birefringence": "of the electrons alone, at long wavelengths; in size"}, "values": {"static permittivity": 12.6, "electronic permittivity": 3.64, "refractive index": 1.91, "birefringence": 0.163}, "details": {"static permittivity": "a mean over directions, with 14.7 along a, 10.1 across it in the plane of a and b, and 12.9 normal to that of the calculated P2_1/c cell", "electronic permittivity": "a mean over directions, with 3.7 along a, 3.39 across it in the plane of a and b, and 3.82 normal to that of the calculated P2_1/c cell", "refractive index": "a mean over directions, with 1.92 along a, 1.84 across it in the plane of a and b, and 1.95 normal to that of the calculated P2_1/c cell"}, "vCPU_hours": 0.57, "longest_run": "Our DFT code, r²SCAN+D3 DFPT Γ-point phonons, permittivity and Born charges with their ground state (32 atoms, 24 k-points, further k-points of its own for the field's response): 2.1 min on 16 vCPUs (AMD EPYC)"}, {"method": "r²SCAN+D4", "program": "our DFT code", "structure_from": "r²SCAN+D4", "calculation": "the dielectric response", "values": {"static permittivity": 12.5}, "details": {"static permittivity": "a mean over directions, with 14.8 along a, 9.99 across it in the plane of a and b, and 12.9 normal to that of the calculated P2_1/c cell"}, "vCPU_hours": 2.5, "longest_run": "Our DFT code, r²SCAN+D4 finite-difference Γ-point phonons with their ground state (32 atoms, 24 k-points): 8.9 min on 16 vCPUs (Intel Xeon)", "time_is_shared_with": ["r²SCAN"]}, {"method": "r²SCAN+rVV10", "program": "our DFT code", "structure_from": "r²SCAN+rVV10", "calculation": "the dielectric response", "values": {"static permittivity": 12.6}, "details": {"static permittivity": "a mean over directions, with 14.6 along a, 10.2 across it in the plane of a and b, and 13.1 normal to that of the calculated P2_1/c cell"}, "vCPU_hours": 1.7, "longest_run": "Our DFT code, r²SCAN+rVV10 finite-difference Γ-point phonons with their ground state (32 atoms, 24 k-points): 5.5 min on 16 vCPUs (AMD EPYC)", "time_is_shared_with": ["r²SCAN"]}], "hybrid functionals": [{"method": "B3LYP", "program": "our DFT code", "structure_from": "B3LYP", "calculation": "the dielectric response", "qualified_as": {"refractive index": "of the electrons alone, at long wavelengths", "birefringence": "of the electrons alone, at long wavelengths; in size"}, "caution": "Some of these results are doubtful; see the notes after them.", "values": {"static permittivity": 11.7, "electronic permittivity": 3.19, "refractive index": 1.79, "birefringence": 0.159}, "details": {"static permittivity": "a mean over directions, with 15.1 along a, 9.39 across it in the plane of a and b, and 10.7 normal to that of the calculated P2_1/c cell", "electronic permittivity": "a mean over directions, with 3.32 along a, 2.96 across it in the plane of a and b, and 3.29 normal to that of the calculated P2_1/c cell", "refractive index": "a mean over directions, with 1.82 along a, 1.72 across it in the plane of a and b, and 1.81 normal to that of the calculated P2_1/c cell"}, "vCPU_hours": 37, "longest_run": "Our DFT code, B3LYP DFPT Γ-point phonons with their ground state (32 atoms, 9 k-points): 57 min on 32 vCPUs (AMD EPYC)"}, {"method": "HSE06", "program": "our DFT code", "structure_from": "HSE06", "calculation": "the dielectric response", "qualified_as": {"refractive index": "of the electrons alone, at long wavelengths", "birefringence": "of the electrons alone, at long wavelengths; in size"}, "caution": "Some of these results are doubtful; see the notes after them.", "values": {"static permittivity": 12.1, "electronic permittivity": 3.28, "refractive index": 1.81, "birefringence": 0.155}, "details": {"static permittivity": "a mean over directions, with 15.2 along a, 9.35 across it in the plane of a and b, and 11.8 normal to that of the calculated P2_1/c cell", "electronic permittivity": "a mean over directions, with 3.38 along a, 3.06 across it in the plane of a and b, and 3.42 normal to that of the calculated P2_1/c cell", "refractive index": "a mean over directions, with 1.84 along a, 1.75 across it in the plane of a and b, and 1.85 normal to that of the calculated P2_1/c cell"}, "vCPU_hours": 17, "longest_run": "Our DFT code, HSE06 DFPT permittivity and Born charges with their ground state (32 atoms, 9 k-points): 16 min on 32 vCPUs (AMD EPYC)"}, {"method": "HSE06+D3", "program": "our DFT code", "structure_from": "HSE06+D3", "calculation": "the dielectric response", "qualified_as": {"refractive index": "of the electrons alone, at long wavelengths", "birefringence": "of the electrons alone, at long wavelengths; in size"}, "caution": "Some of these results are doubtful; see the notes after them.", "values": {"static permittivity": 12.2, "electronic permittivity": 3.5, "refractive index": 1.87, "birefringence": 0.149}, "details": {"static permittivity": "a mean over directions, with 14.2 along a, 9.82 across it in the plane of a and b, and 12.5 normal to that of the calculated P2_1/c cell", "electronic permittivity": "a mean over directions, with 3.55 along a, 3.28 across it in the plane of a and b, and 3.68 normal to that of the calculated P2_1/c cell", "refractive index": "a mean over directions, with 1.88 along a, 1.81 across it in the plane of a and b, and 1.92 normal to that of the calculated P2_1/c cell"}, "vCPU_hours": 20, "longest_run": "Our DFT code, HSE06 DFPT permittivity and Born charges with their ground state (32 atoms, 9 k-points): 19 min on 32 vCPUs (Intel Xeon)"}, {"method": "HSEsol", "program": "our DFT code", "structure_from": "HSEsol", "calculation": "the dielectric response", "qualified_as": {"refractive index": "of the electrons alone, at long wavelengths", "birefringence": "of the electrons alone, at long wavelengths; in size"}, "caution": "Some of these results are doubtful; see the notes after them.", "values": {"static permittivity": 11.9, "electronic permittivity": 3.42, "refractive index": 1.85, "birefringence": 0.15}, "details": {"static permittivity": "a mean over directions, with 14.4 along a, 9.26 across it in the plane of a and b, and 12.1 normal to that of the calculated P2_1/c cell", "electronic permittivity": "a mean over directions, with 3.49 along a, 3.2 across it in the plane of a and b, and 3.58 normal to that of the calculated P2_1/c cell", "refractive index": "a mean over directions, with 1.87 along a, 1.79 across it in the plane of a and b, and 1.89 normal to that of the calculated P2_1/c cell"}, "vCPU_hours": 49, "longest_run": "Our DFT code, HSEsol DFPT Γ-point phonons with their ground state (32 atoms, 9 k-points): 73 min on 32 vCPUs (Intel Xeon)"}, {"method": "PBE0", "program": "our DFT code", "structure_from": "PBE0", "calculation": "the dielectric response", "qualified_as": {"refractive index": "of the electrons alone, at long wavelengths", "birefringence": "of the electrons alone, at long wavelengths; in size"}, "caution": "Some of these results are doubtful; see the notes after them.", "values": {"static permittivity": 12.1, "electronic permittivity": 3.27, "refractive index": 1.81, "birefringence": 0.153}, "details": {"static permittivity": "a mean over directions, with 15.2 along a, 9.33 across it in the plane of a and b, and 11.8 normal to that of the calculated P2_1/c cell", "electronic permittivity": "a mean over directions, with 3.37 along a, 3.05 across it in the plane of a and b, and 3.41 normal to that of the calculated P2_1/c cell", "refractive index": "a mean over directions, with 1.83 along a, 1.75 across it in the plane of a and b, and 1.85 normal to that of the calculated P2_1/c cell"}, "vCPU_hours": 35, "longest_run": "Our DFT code, PBE0 DFPT Γ-point phonons with their ground state (32 atoms, 9 k-points): 54 min on 32 vCPUs (AMD EPYC)"}, {"method": "r²SCAN0", "program": "our DFT code", "structure_from": "r²SCAN0", "calculation": "the dielectric response", "qualified_as": {"refractive index": "of the electrons alone, at long wavelengths", "birefringence": "of the electrons alone, at long wavelengths; in size"}, "caution": "Some of these results are doubtful; see the notes after them.", "values": {"static permittivity": 11.8, "electronic permittivity": 3.24, "refractive index": 1.8, "birefringence": 0.142}, "details": {"static permittivity": "a mean over directions, with 14.4 along a, 9.29 across it in the plane of a and b, and 11.7 normal to that of the calculated P2_1/c cell", "electronic permittivity": "a mean over directions, with 3.31 along a, 3.04 across it in the plane of a and b, and 3.38 normal to that of the calculated P2_1/c cell", "refractive index": "a mean over directions, with 1.82 along a, 1.74 across it in the plane of a and b, and 1.84 normal to that of the calculated P2_1/c cell"}, "vCPU_hours": 48, "longest_run": "Our DFT code, r²SCAN0 DFPT Γ-point phonons with their ground state (32 atoms, 9 k-points): 81 min on 32 vCPUs (Intel Xeon)"}, {"method": "r²SCANh", "program": "our DFT code", "structure_from": "r²SCANh", "calculation": "the dielectric response", "qualified_as": {"refractive index": "of the electrons alone, at long wavelengths", "birefringence": "of the electrons alone, at long wavelengths; in size"}, "caution": "Some of these results are doubtful; see the notes after them.", "values": {"static permittivity": 12.2, "electronic permittivity": 3.4, "refractive index": 1.84, "birefringence": 0.155}, "details": {"static permittivity": "a mean over directions, with 14.8 along a, 9.56 across it in the plane of a and b, and 12.2 normal to that of the calculated P2_1/c cell", "electronic permittivity": "a mean over directions, with 3.48 along a, 3.17 across it in the plane of a and b, and 3.55 normal to that of the calculated P2_1/c cell", "refractive index": "a mean over directions, with 1.87 along a, 1.78 across it in the plane of a and b, and 1.89 normal to that of the calculated P2_1/c cell"}, "vCPU_hours": 61, "longest_run": "Our DFT code, r²SCANh DFPT Γ-point phonons with their ground state (32 atoms, 9 k-points): 1.7 h on 32 vCPUs (Intel Xeon)"}]}, "notes_on_the_results": {"notes_on_several_methods": [{"methods": ["B3LYP", "HSE06", "HSE06+D3", "HSEsol", "PBE0", "r²SCAN0", "r²SCANh"], "note": "The field's k-mesh was a little too coarse. So the response is corrected by two thirds of the change that r²SCAN shows from that mesh to a converged one, since HSE06's electronic permittivity changed by about that share in our tests."}]}}